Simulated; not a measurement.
{"formula": "MgSiTeO6", "space_group": "P-31c", "property": "phonon spectrum", "method": {"name": "harmonic phonons by finite displacements in r²SCAN", "program": "The DFT code for the forces and phonopy 4.13 for the interpolation, with our own scripts for the force constants and sums", "known_error": "In our tests of r²SCAN on insulators without moments, the highest optical frequency at Γ, without any longitudinal shift, was typically 1.3% from the measured one (91 crystals) and the entropy at 298 K 1.2% (62), with nine in ten within about 6 and 4%, but one soft polar mode was 30% too low."}, "notes": ["The force constants are from frozen waves at 4 distinct wavevectors, on a superlattice that is at least 9 Å across.", "The LO–TO splitting is from Born charges and ε∞ found by perturbation theory with r²SCAN.", "The optical frequencies at Γ are without the shift of the longitudinal modes.", "On a superlattice under 10 Å across the displacements may be off by 5% or more, since it has few of the long waves on which they rest.", "The sums over the modes are given whether or not the crystal survives to each temperature, and leave out anharmonicity and thermal expansion.", "An instability between the calculated wavevectors could be missed, as could a weak one to a uniform strain.", "The Debye temperature is that of a Debye spectrum with the same mean frequency, and can lie far from the usual one, which rests on the sound waves.", "The dispersion's lines are in the reciprocal axes of the conventional cell, and run from Γ up to the wave that doubles the primitive cell. A point with * is interpolated, which is least sure for the lowest branches, and can make a real mode imaginary. At ζ = 0 the longitudinal modes have their shift for that direction. On a superlattice under 10 Å across, a low mode with * can be off by half or more, as one was in our test of HfVGe.", "The values leave out spin–orbit coupling.", "The remaining notes are on the crystal's structure and ground state.", "The gap in r²SCAN is typically 20 to 30% too narrow, by our tests."], "values": {"has_imaginary_modes": false, "highest_frequency_cm-1": 836, "optical_frequencies_at_gamma_cm-1": [91, 91, 141, 228, 241, 241, 247, 262, 262, 271, 284, 284, 326, 326, 345, 376, 383, 383, 383, 400, 400, 435, 453, 486, 486, 493, 493, 525, 525, 528, 528, 596, 596, 608, 608, 636, 638, 652, 652, 661, 661, 696, 706, 711, 738, 738, 748, 748, 756, 756, 833], "highest_longitudinal_frequency_at_gamma_cm-1": 836, "frequencies_at_zone_boundary_cm-1": {"A": [62, 62, 62, 62, 102, 102, 235, 235, 252, 252, 252, 252, 303, 303, 303, 303, 349, 349, 384, 384, 394, 394, 394, 394, 446, 446, 489, 489, 489, 489, 528, 528, 528, 528, 602, 602, 602, 602, 643, 643, 656, 656, 656, 656, 702, 702, 738, 738, 752, 752, 752, 752, 833, 833], "M": [115, 127, 139, 140, 203, 205, 213, 236, 243, 250, 259, 265, 271, 287, 299, 313, 314, 324, 350, 371, 374, 376, 387, 395, 402, 404, 476, 502, 503, 517, 518, 527, 535, 548, 597, 612, 624, 629, 651, 651, 669, 692, 700, 709, 712, 720, 726, 736, 747, 752, 752, 769, 783, 799], "L": [125, 125, 137, 137, 201, 201, 227, 227, 243, 243, 263, 263, 283, 283, 295, 295, 328, 328, 361, 361, 376, 376, 392, 392, 400, 400, 484, 484, 515, 515, 522, 522, 540, 540, 609, 609, 627, 627, 650, 650, 682, 682, 692, 692, 722, 722, 732, 732, 750, 750, 764, 764, 789, 789]}, "dispersion_cm-1": {"(ζ, 0, 0)": {"ζ = 0": [0, 0, 0, 91, 91, 141, 228, 241, 241, 247, 262, 271, 272, 284, 293, 326, 326, 345, 376, 383, 383, 400, 400, 432, 435, 453, 486, 490, 493, 493, 525, 526, 528, 528, 596, 608, 608, 636, 638, 652, 652, 659, 661, 696, 706, 711, 738, 738, 748, 748, 749, 756, 833, 836], "ζ = 1/4*": [73, 91, 116, 128, 162, 164, 219, 229, 243, 252, 260, 261, 268, 287, 298, 305, 318, 330, 359, 370, 387, 389, 402, 415, 434, 443, 473, 492, 493, 497, 528, 530, 541, 542, 587, 594, 632, 635, 642, 655, 660, 676, 679, 705, 711, 718, 735, 738, 749, 750, 752, 755, 799, 824], "ζ = 1/2": [115, 127, 139, 140, 203, 205, 213, 236, 243, 250, 259, 265, 271, 287, 299, 313, 314, 324, 350, 371, 374, 376, 387, 395, 402, 404, 476, 502, 503, 517, 518, 527, 535, 548, 597, 612, 624, 629, 651, 651, 669, 692, 700, 709, 712, 720, 726, 736, 747, 752, 752, 769, 783, 799]}, "(ζ, ζ, 0)": {"ζ = 0": [0, 0, 0, 91, 91, 141, 228, 241, 241, 247, 262, 271, 272, 284, 293, 326, 326, 345, 376, 383, 383, 400, 400, 432, 435, 453, 486, 490, 493, 493, 525, 526, 528, 528, 596, 608, 608, 636, 638, 652, 652, 659, 661, 696, 706, 711, 738, 738, 748, 748, 749, 756, 833, 836], "ζ = 1/3*": [132, 132, 174, 175, 199, 199, 213, 213, 251, 251, 262, 263, 279, 279, 282, 299, 299, 305, 356, 356, 379, 379, 398, 398, 424, 430, 478, 484, 484, 490, 530, 534, 552, 552, 603, 603, 610, 619, 651, 651, 683, 683, 716, 716, 716, 724, 724, 731, 746, 746, 768, 773, 773, 786], "ζ = 1/2": [115, 127, 139, 140, 203, 205, 213, 236, 243, 250, 259, 265, 271, 287, 299, 313, 314, 324, 350, 371, 374, 376, 387, 395, 402, 404, 476, 502, 503, 517, 518, 527, 535, 548, 597, 612, 624, 629, 651, 651, 669, 692, 700, 709, 712, 720, 726, 736, 747, 752, 752, 769, 783, 799]}, "(0, 0, ζ)": {"ζ = 0": [0, 0, 0, 91, 91, 141, 233, 241, 241, 247, 262, 262, 284, 284, 326, 326, 341, 345, 383, 383, 383, 395, 400, 400, 435, 453, 486, 486, 493, 493, 525, 525, 528, 528, 596, 596, 608, 608, 636, 651, 652, 652, 661, 661, 696, 706, 738, 738, 748, 748, 756, 756, 833, 833], "ζ = 1/4*": [33, 33, 55, 83, 83, 132, 233, 242, 244, 244, 259, 259, 289, 289, 318, 318, 344, 349, 382, 387, 387, 392, 398, 398, 438, 451, 487, 487, 492, 492, 526, 526, 528, 528, 598, 598, 606, 606, 637, 648, 653, 653, 659, 659, 698, 705, 738, 738, 749, 749, 755, 755, 833, 833], "ζ = 1/2": [62, 62, 62, 62, 102, 102, 235, 235, 252, 252, 252, 252, 303, 303, 303, 303, 349, 349, 384, 384, 394, 394, 394, 394, 446, 446, 489, 489, 489, 489, 528, 528, 528, 528, 602, 602, 602, 602, 643, 643, 656, 656, 656, 656, 702, 702, 738, 738, 752, 752, 752, 752, 833, 833]}}, "density_of_states": {"bin_width_cm-1": 50, "percent_of_modes": [0, 1, 6, 2, 8, 10, 6, 9, 5, 6, 9, 3, 6, 8, 12, 6, 2]}, "mean_frequency_cm-1": 469, "mean_frequency_by_element_cm-1": {"Mg": 270, "Si": 503, "Te": 270, "O": 530}, "debye_temperature_of_the_mean_frequency_K": 900, "widest_gap_cm-1": 25, "branch_groups": [{"branches": 26, "range_cm-1": [0, 453], "kinetic_energy_percent": {"O": 50, "Mg": 22, "Te": 19}}, {"branches": 8, "range_cm-1": [468, 562], "kinetic_energy_percent": {"O": 81, "Si": 13}}, {"branches": 20, "range_cm-1": [587, 836], "kinetic_energy_percent": {"O": 83, "Si": 14}}], "zero_point_energy_meV_per_atom": 87.3, "vibrational_free_energy_meV_per_atom": {"50 K": 87, "100 K": 87, "200 K": 82, "298 K": 71, "600 K": 8, "1000 K": -129}, "vibrational_entropy_J_per_K_mol_atoms": {"50 K": 0.4, "100 K": 2.1, "200 K": 7.4, "298 K": 13.0, "600 K": 26.7, "1000 K": 38.5}, "isochoric_heat_capacity_J_per_K_mol_atoms": {"50 K": 1.1, "100 K": 4.4, "200 K": 11.5, "298 K": 16.4, "600 K": 22.1, "1000 K": 23.9}, "isochoric_specific_heat_at_298_K_J_per_g_K": 0.534, "mean_on_site_force_constant_N_per_m": {"Mg": 113, "Si": 483, "Te": 846, "O": 297}, "rms_displacement_along_one_axis_at_298_K_Å": {"Mg": 0.076, "Si": 0.058, "Te": 0.052, "O": 0.067}, "rms_displacement_along_one_axis_at_0_K_Å": {"Mg": 0.053, "Si": 0.04, "Te": 0.028, "O": 0.05}, "rms_displacement_by_axis_at_298_K_Å": {"Mg": {"c": 0.074, "perpendicular to c": 0.077}, "Si": {"c": 0.065, "perpendicular to c": 0.054}, "Te": {"c": 0.06, "perpendicular to c": 0.047}, "O": {"c": 0.07, "perpendicular to c": 0.065}}}, "structure": {"cell": {"a": 4.851, "c": 9.052}, "sites": [["Mg", "2b", 0, 0, 0], ["Si", "2c", "1/3", "2/3", 0.25], ["Te", "2d", "2/3", "1/3", 0.25], ["O", "12i", 0.0199, 0.3707, 0.1381]], "relaxed_in": "r²SCAN", "starting_structure": "a calculated one from the Alexandria database"}, "ground_state": {"method": "r²SCAN", "program": "dft", "energy_above_hull_meV_per_atom": 49, "magnetic_order": "none"}, "notes_on_the_results": {"notes": ["The zone's boundary is listed only where a wave doubles the cell. The softest mode there has 49% of its kinetic energy on Te, 35% on O and 11% on Si, and moves the atoms mostly perpendicular to c."]}, "run_times": {"this_property": ["r²SCAN single point (18 atoms, 96 k-points): 10 s on 4 vCPUs (AMD EPYC).", "r²SCAN single point, 47 runs: from 5 s (18 atoms, 96 k-points) to 18 s (36 atoms, 48 k-points) on 16 vCPUs (AMD EPYC), summing to 10 min.", "r²SCAN DFPT permittivity and Born charges with their ground state (18 atoms, 75 k-points, further k-points of its own for the field's response): 13 s on 16 vCPUs (AMD EPYC).", "phonopy, phonon spectrum and thermal properties from given force constants (18 atoms): 5 s on 4 vCPUs (AMD EPYC).", "phonopy, phonon density of states from given force constants (18 atoms): 3 s on 4 vCPUs (AMD EPYC).", "phonopy, phonon dispersion from given force constants (18 atoms): 1 s on 4 vCPUs (AMD EPYC).", "Together these used 2.9 vCPU-hours."]}}